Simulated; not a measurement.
{"title": "Diffusion of Ga through RuAl, by Ru vacancies", "series": ["Ga in intermetallic compounds, on a host atom's site", "Guests in RuAl, on the Ru site"], "method": "Plane-wave PAW DFT in our DFT code, in a neutral periodic cell of the ideal crystal, of fixed size, at 0 K, with no zero-point energy or spin–orbit coupling. The learned potential PET-MAD-S 1.6 proposed starting structures, and gives none of the values. r²SCAN relaxed them with quicker settings: a 2×2×2 k-mesh, a smearing of 0.2 eV, coarser grids, larger cores for a host's late metals, and plane waves that fade out around 390 eV. r²SCAN's energies are single points at those structures, on a 5×5×5 mesh (interpolated from a coarser one) with that cutoff at 450 eV and a search for lower electronic and magnetic states, and are extrapolated from a smearing of 0.1 eV to none. PBEsol, RPBE and optB86b-vdW gave single points on the coarse mesh, with spin only where r²SCAN has moments and with those structures stretched to each one's own lattice, and take r²SCAN's correction for the mesh.", "search": "The potential found 8 forms and tried 43 paths between them. r²SCAN then made 9 relaxations, screened the saddles that could matter by single points, and made 6 climbing-image elastic bands, from bent starts. No saddle's vibrations were calculated. The search allows one vacancy, within 5.4 Å of the guest, and at most one host atom on a wrong site, so it leaves out clusters of vacancies. This is diffusion through the perfect lattice, while in a real film grain boundaries are often much faster.", "definitions": "The migration barrier is the highest saddle of the lowest path found on which the guest can travel without end, over the defect's lowest form. The pair has to travel as a whole, so the vacancy must also get round the guest, or leave it and come back. A binding energy is positive where the two attract. The activation energies are the highest saddle over the lone guest on its site, with and without the cost of making the vacancy, and hold at low temperature while few guests are paired. But where a vacancy costs less than the binding energy, most guests on these sites are paired in equilibrium, so the one with equilibrium vacancies counts from the pair, and equals the migration barrier. Clusters aren't allowed for. A guest that prefers another sort of site has to pay that difference too. A removed host atom goes to a reservoir at either of two limits. Each is where the host meets that pure element (hexagonal close-packed Ru; face-centred cubic Al) or, if that comes first, where the other element's vacancies cost nothing. Each method has its own limits, which are named as in r²SCAN. These are outer bounds, which ignore antisites, the host's other compounds and any that the guest would form. A relaxation volume is by how much the defect would swell a free crystal, and directions are on the conventional cell's three axes.", "known_errors": "Against measurements, the main method's activation energies with equilibrium vacancies, taken at a pure element's chemical potential or midway between the two and not at these records' narrower limits, were 51% off on average (2.25 eV, and at worst 101% too high, for Mo in MoSi₂) for 10 cases in TiC, ZrC, NbC, NiAl, MoSi₂, TiSi₂, CoSi₂ and TiN, and 9 were too high. That misses our mark for the values. The other functionals erred alike. The cell's size and the search's limits explain a part. The rest, which wasn't tested, is probably that real samples are off stoichiometry, and diffuse by clusters of defects or along boundaries. So diffusion in a real film may be many decades faster. The barrier wasn't checked apart from the other terms. In tests, a final mesh 1.6 times as dense moved 9 barriers by 0.01 eV on average (0.4% of their size, and 0.03 eV at most), and 21 vacancies' formation energies by 0.03 eV on average (1.4% of their size, and 0.13 eV at most). Cells of twice the size moved 14 barriers by 0.09 eV on average (3.0% of their size, and 0.39 eV at most), and 12 vacancies' formation energies by 0.07 eV on average (2.3% of their size, and 0.29 eV at most). VASP in our DFT code's place moved 7 barriers by 0.01 eV on average (0.3% of their size, and 0.02 eV at most), and 4 vacancies' formation energies by 0.01 eV on average (0.3% of their size, and 0.02 eV at most). The search can miss a lower path or form. Of 53 routes that a test searched again, twice as hard and with other potentials, 4 ended with a saddle or a resting form over 0.1 eV lower, and 2 with one that much higher, by up to 23% of the barrier. Binding energies are less sure in proportion. The denser mesh moved 7 of them by 0.03 eV on average (9% of their size, and 0.06 eV at most), and the larger cells moved 10 by 0.04 eV (10%, and 0.14 eV at most).", "doubts": ["Some of these results are doubtful; see the notes after them."], "host": {"name": "RuAl", "structure": "CsCl type", "space_group": "Pm-3m (221)", "r²SCAN lattice constants, Å": [2.983, 2.983, 2.983], "r²SCAN bulk modulus, GPa": 220, "supercell": "108 sites, at least 12.66 Å from their images", "formation energy, eV per atom": {"r²SCAN": -0.71, "PBEsol": -0.63, "RPBE": -0.63, "optB86b-vdW": -0.63}, "r²SCAN mean Bader charges, e": {"Ru": -2.12, "Al": 2.12}, "r²SCAN chemical potentials, in eV from the pure elements'": {"Ru-rich": {"Ru": 0.0, "Al": -1.42}, "Al-rich": {"Ru": -1.42, "Al": 0.0}}}, "values": {"migration barrier, eV": {"r²SCAN": 2.45, "PBEsol": 2.54, "RPBE": 2.28, "optB86b-vdW": 2.37}, "vacancy's formation energy, eV": {"against pure Ru": {"r²SCAN": 1.78, "PBEsol": 1.76, "RPBE": 1.62, "optB86b-vdW": 1.69}, "Ru-rich": {"r²SCAN": 1.78, "PBEsol": 1.76, "RPBE": 1.62, "optB86b-vdW": 1.69}, "Al-rich": {"r²SCAN": 0.35, "PBEsol": 0.51, "RPBE": 0.35, "optB86b-vdW": 0.44}}, "activation energy with equilibrium vacancies, eV": {"Ru-rich": {"r²SCAN": 3.92, "PBEsol": 4.03, "RPBE": 3.63, "optB86b-vdW": 3.8}, "Al-rich": {"r²SCAN": 2.5, "PBEsol": 2.77, "RPBE": 2.36, "optB86b-vdW": 2.54}}, "binding energy of the lowest pair, eV": {"r²SCAN": 0.3, "PBEsol": 0.28, "RPBE": 0.27, "optB86b-vdW": 0.27}, "activation energy at a fixed concentration of vacancies, eV": {"r²SCAN": 2.15, "PBEsol": 2.26, "RPBE": 2.02, "optB86b-vdW": 2.1}, "r²SCAN binding energy of a pair 5.17 Å apart, partly with the quicker settings, eV": 0.17, "the path's highest hop that moves the guest": {"in which": "the guest moves 3.27 Å", "its top over the lowest pair, eV": {"r²SCAN": 2.25, "PBEsol": 2.22, "RPBE": 2.01, "optB86b-vdW": 2.08}}, "directions": "That barrier is for travel in all three dimensions.", "agreement": "r²SCAN, PBEsol, RPBE and optB86b-vdW put the migration barrier from 2.28 to 2.54 eV, a spread of 11% of r²SCAN's value."}, "rates": {"about": "Each is log₁₀ of a rate in s⁻¹, as ν exp(−E/kT) with that functional's energy. ν is 3.6 THz, the frequency in a sine-shaped well of the limiting hop's r²SCAN height, length and mass. That leaves out the entropy and the number of equivalent hops, which can add two or more decades, and an error of 0.1 eV is 0.75 decades at 400 °C.", "one pair's passages over the highest saddle": {"100 °C": {"r²SCAN": -20.5, "PBEsol": -21.8, "RPBE": -18.3, "optB86b-vdW": -19.5}, "400 °C": {"r²SCAN": -5.8, "PBEsol": -6.5, "RPBE": -4.5, "optB86b-vdW": -5.2}, "800 °C": {"r²SCAN": 1.1, "PBEsol": 0.6, "RPBE": 1.8, "optB86b-vdW": 1.4}}}, "the lowest form, in r²SCAN": {"form": "The guest is on a site of Ru, 0.14 Å from its centre. Empty site: Ru (3.1 Å from the guest).", "guest's nearest atoms' distances, Å": {"Al": [2.67, 2.67, 2.67, 2.67, 2.79, 2.79, 2.79, 2.79], "Ru": [2.77, 2.85, 2.85, 2.85, 2.85]}, "guest's Bader charge, e": -0.5, "guest's Bader volume, Å³": 17.1, "guest's moment, μB": 0.0, "relaxation volume, Å³": 1.7, "atoms around the guest (x y z from it, Å)": "Al -1.58 -1.58 -1.45; Al 1.58 1.58 -1.45; Al 1.58 -1.58 -1.45; Al -1.58 1.58 -1.45; Ru 0.00 0.00 -2.77; Al 1.56 1.56 1.70; Al 1.56 -1.56 1.70; Al -1.56 1.56 1.70; Al -1.56 -1.56 1.70; Ru 0.00 2.84 0.15; Ru -2.85 0.00 0.15; Ru 2.85 0.00 0.15; Ru 0.00 -2.85 0.15"}, "the highest saddle, in r²SCAN": {"on a hop in which": "an atom of Ru moves 2.94 Å", "that atom's nearest atoms' distances, Å": {"Al": [2.37, 2.37, 2.39, 2.39]}, "guest's nearest atoms' distances, Å": {"Al": [2.68, 2.68, 2.69, 2.69, 2.74, 2.74, 2.75, 2.75], "Ru": [2.79, 2.82, 2.84, 2.93, 2.93, 3.44]}, "guest's Bader charge, e": -0.46, "guest's Bader volume, Å³": 16.7, "guest's moment, μB": 0.0, "relaxation volume, Å³": 5.1, "atoms around the guest (x y z from it, Å)": "Al -1.57 -1.60 -1.47; Al -1.57 1.60 -1.47; Al 1.59 -1.57 -1.50; Al 1.59 1.57 -1.50; Al -1.54 -1.72 1.48; Al -1.54 1.72 1.48; Al 1.52 -1.55 1.68; Al 1.52 1.56 1.68; Ru -0.01 0.00 -2.79; Ru 2.82 0.00 0.12; Ru -2.83 0.00 0.14; Ru 0.05 -2.93 0.06; Ru 0.05 2.93 0.06; Ru -1.44 0.00 3.13"}, "path": {"about": "Energies here are r²SCAN's with the quicker settings, over form A, which is the lowest with the final ones. These hops can be repeated without end, and each round advances the guest by 1.72 Å along [1 -1 -1] on average.", "forms": {"A": {"energy, eV": 0.0, "form": "The guest is on a site of Ru, 0.14 Å from its centre. Empty site: Ru (3.1 Å from the guest)."}, "B": {"energy, eV": 0.22, "form": "The guest is on a site of Ru, 0.01 Å from its centre. Empty site: Ru (4.2 Å from the guest)."}}, "hops": [{"from": "A", "to": "B", "in which": "an atom of Ru moves 2.94 Å", "top, eV": 2.38}, {"from": "B", "to": "A", "in which": "an atom of Ru moves 2.94 Å", "top, eV": 2.38}, {"from": "A", "to": "A", "in which": "the guest moves 3.27 Å", "top, eV": 2.22}]}, "notes_on_the_results": {"doubts": ["A host atom's hop limits the path, and atoms can take wrong sites well under its top. Cycles with two host atoms on wrong sites weren't tried, so the barrier is an upper bound."]}, "run_times": ["r²SCAN relaxation of the perfect supercell, in our DFT code (108 atoms): 33 s on 16 vCPUs (AMD EPYC).", "r²SCAN single points at the full cutoff, on the fine mesh with a search for lower electronic states, and on the coarse mesh, in our DFT code, 8 runs (107 to 108 atoms): 848 to 2,902 s each on 16 vCPUs (AMD EPYC, Intel Xeon).", "single points in PBEsol, RPBE, optB86b-vdW, in our DFT code, 4 runs (107 to 108 atoms): 70 to 1,465 s each on 8 vCPUs (AMD EPYC, Intel Xeon).", "relaxations of a reference crystal or molecule in each functional, in our DFT code, 8 runs (1 to 8 atoms): 5 to 183 s each on 8 vCPUs (AMD EPYC).", "a search for forms and paths with the learned potential PET-MAD-S 1.6, which only proposes structures (107 atoms): 793 s on 8 vCPUs (AMD EPYC).", "a stretch of the search for the lowest path, which is many r²SCAN relaxations and elastic bands, in our DFT code (107 atoms): 1,793 s on 16 vCPUs (Intel Xeon).", "a search for single sites' forms with the learned potential PET-MAD-S 1.6, which only proposes structures, 2 runs (107 to 108 atoms): 83 to 161 s each on 4 vCPUs (AMD EPYC).", "r²SCAN relaxations of one site, in our DFT code, 2 runs (107 to 108 atoms): 70 to 163 s each on 8 vCPUs (AMD EPYC, Intel Xeon)."]}